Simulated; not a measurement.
{"film": "amorphous In–Ga–Zn oxide (In:Ga:Zn = 1:3:6)", "defect": "an oxygen vacancy", "method": "Plane-wave PAW DFT in VASP 6.6.1, with the potentials In_d, Ga_d_GW, Zn, O and H, at 450 eV, in a periodic amorphous cell of about 72 metal atoms, made self-consistent at the one k-point (¼, ¼, ¼). Each run begins with a rough one in PBEsol, which in a charged cell gives a BRMIX warning, as it starts from neutral atoms. Every run is a single point at a structure that r²SCAN relaxed in our DFT code, in a cell that a learned potential had quenched. A defect's structure is a minimum from a search about one site. It needn't be the lowest there, nor its charge the stable one. The cell has one defect for about 100 O, and a uniform background cancels any charge. Its O are matched to the perfect film's by the least movement, which also names any vacant site, and a distance from the defect is from the nearest of that site and its H. r²SCAN and LAK are meta-GGAs, and HSE06 is a screened hybrid. A quadrupole coupling, as NMR sees it, is C_Q = eQV_zz/h, where V_zz is the largest principal value in size of the electric field gradient at the nucleus, with the atoms at rest and no spin. η is that tensor's asymmetry, from 0 to 1, and near 1 the sign of C_Q means little. Q is 2.85783 for ²H, −25.58 for ¹⁷O, 772 for ¹¹⁵In, 107 for ⁷¹Ga and 122 for ⁶⁷Zn, in mb (Pyykkö, Mol. Phys. 116, 1328, 2018), the last good to 8%. The cores are frozen, so their polarisation is left out. The atoms described are any H, any hydroxyl's O, the nearest metal to any H on metal and, where electrons are trapped, the nearby metal or pair of metals whose spheres gain most s electrons in r²SCAN. Beside an H, those must also match the metals that hold the electrons in our DFT code. If that leaves no O or no metal, the most changed one is added, which is that within 4 Å whose 1s level the defect moves most, up or down. In, Ga and Zn count as bonded to O within 2.65, 2.35 and 2.5 Å, and to H within 2.45, 2.2 and 2.25, and H to O within 1.3.", "film's_making": "The film is modelled by 8 cubic, periodic and stoichiometric cells of 154 atoms, with no surface and no hydrogen of their own. A learned potential cooled each from a melt, at 10 K/ps from 1,900 to 700 K, at no pressure. r²SCAN relaxed the cells to zero pressure, though a cube keeps a shear stress of about 1 GPa, and aged them: it put a vacancy (neutral, and +2) or a proton at each O, or a hydride beside each metal atom, relaxed, undid that and relaxed again, and kept any form that was over 0.04 eV lower with no O–O or metal–metal bond. A wider search can still find lower ones. A sputtered or ALD film isn't made so, and its structure may differ.", "known_errors": "Against PySCF's r²SCAN with all electrons in 11 small molecules, the gradients at In, Ga and Zn were on average 10 to 12% too small with the usual potentials, and 2 to 4% with semicore ones, which free the next s and p shells. With either they were about 4% too small at O, and 3% too large at H. In four cells of amorphous InGaZnO₄, semicore potentials raised In's by 10%, Ga's by 9% and Zn's by 4%. No value here is corrected for that. In five defects' cells with the usual potentials, a cutoff of 600 eV or four k-points moved an element's in r²SCAN by under 1% on average. No larger cell was tried, and no second code has repeated a film.", "lab_check": "Against seven measured couplings of Zn, Ga and O in crystalline oxides and hydroxides, r²SCAN's median miss was 20%, which misses our bar of 15%, LAK's 20% and HSE06's 18%. r²SCAN's were 20 to 26% too small at three Ga, 43% at the one Zn, and up to 17% too large at three O. With semicore potentials, which we tried afterwards, its median miss was 18%. We found none at In or H, or in a film.", "series": "Quadrupole couplings: oxygen vacancies in amorphous In–Ga–Zn oxide (In:Ga:Zn = 1:3:6)", "cell": {"name": "cell 4, site 91", "atoms_with_no_defect": "In7 Ga21 Zn42 O84", "side_Å": 12.47, "film's_density_g/cm³": 5.44}, "charge": "0", "metals_about_the_vacant_site_in_the_perfect_film": "In2GaZn", "atoms_within_4_Å_of_the_defect_or_described_below,_by_their_numbers_in_this_cell,_xyz_in_Å": "the vacant site: 0.00 0.00 0.00; Zn 56: 0.67 -1.48 0.69; In 3: -1.77 0.19 0.37; O 89: 1.47 -1.32 -1.09; Ga 26: 0.10 -0.57 -2.20; O 81: -1.47 0.35 -1.90; In 4: 1.16 2.15 0.87; O 105: -0.92 2.53 0.79; O 133: -0.89 -2.45 1.23; O 101: 0.96 1.08 2.65; O 109: 2.96 0.92 0.59; O 132: 1.23 0.52 -3.05; Zn 59: 3.19 -0.37 -0.91; O 144: -2.94 -1.62 -0.60; O 78: 2.29 -2.02 1.61; O 97: -0.50 -2.31 -2.55; O 142: 0.91 3.22 -0.94; Zn 50: -1.55 -3.03 -0.73; In 6: 2.63 -0.21 2.52; O 114: -3.58 1.23 0.30; Ga 13: -1.93 1.87 -2.87", "about_this_form": ["In r²SCAN this form's highest filled level lies over the conduction edge or within 0.3 eV of it, so in a larger cell the band may take its electrons.", "Ga 26 gains under 0.2 e of Bader charge in our DFT code's r²SCAN, or a tenth of the two trapped electrons, so it isn't counted as sharing them."], "nuclei": [{"nucleus": "¹⁷O of atom 89", "is": "the most changed O within 4 Å", "neighbours_(and_how_many_O_each_metal_has)": "Ga at 1.93 Å (4 O), Zn at 1.96 Å (3 O), Zn at 1.97 Å (4 O), In at 2.25 Å (6 O)", "from_the_defect_Å": 2.26, "in_the_perfect_film": "Zn at 1.93 Å (4 O), Zn at 1.99 Å (4 O), Ga at 2.06 Å (5 O), In at 2.12 Å (6 O)", "moved_from_there_Å": 0.35, "in_the_perfect_film_in_r²SCAN": {"C_Q_MHz": -1.71, "η": 0.38}, "C_Q_MHz": {"r²SCAN": -1.81, "LAK": -1.78, "HSE06": -1.77}, "η": {"r²SCAN": 0.95, "LAK": 0.89, "HSE06": 0.94}}, {"nucleus": "¹¹⁵In of atom 3", "is": "a metal with a share of the trapped electrons", "neighbours": "O at 2.09, 2.29, 2.37 and 2.52 Å; nearest metal Zn at 2.97 Å", "from_the_defect_Å": 1.81, "in_the_perfect_film": "O at 2.03, 2.08, 2.19, 2.46, 2.48 and 2.50 Å; nearest metal Ga at 3.16 Å", "moved_from_there_Å": 0.27, "s_electrons_gained_in_r²SCAN": 0.21, "in_the_perfect_film_in_r²SCAN": {"C_Q_MHz": -378, "η": 0.84}, "C_Q_MHz": {"r²SCAN": -334, "LAK": -344, "HSE06": -361}, "η": {"r²SCAN": 0.4, "LAK": 0.38, "HSE06": 0.39}}, {"nucleus": "⁷¹Ga of atom 26", "is": "a metal that gains s electrons but holds little of the trapped ones", "neighbours": "O at 1.79, 1.85, 1.87 and 1.93 Å; nearest metal In at 3.05 Å", "from_the_defect_Å": 2.28, "in_the_perfect_film": "O at 1.82, 1.92, 1.94, 1.95 and 2.06 Å; nearest metal Zn at 2.87 Å", "moved_from_there_Å": 0.34, "s_electrons_gained_in_r²SCAN": 0.05, "in_the_perfect_film_in_r²SCAN": {"C_Q_MHz": -11.0, "η": 0.36}, "C_Q_MHz": {"r²SCAN": 31.7, "LAK": 31.8, "HSE06": 32.8}, "η": {"r²SCAN": 0.44, "LAK": 0.44, "HSE06": 0.44}}], "other_atoms_within_4_Å": {"columns": "the atom (and its neighbours), its distance from the defect in Å, C_Q in MHz in the perfect film in r²SCAN, the same here in r²SCAN, LAK and HSE06, and η here in r²SCAN", "rows": ["Zn 56 (3 O, was 4 O) 1.77 34.1 34.7 34.7 34.6 0.54", "O 81 (InGa2Zn) 2.43 2.61 -2.87 -2.67 -3.05 0.77", "In 4 (5 O, was 6 O) 2.59 182 246 243 259 0.83", "O 105 (In2GaZn) 2.80 -2.36 1.86 1.75 2.00 0.93", "O 133 (InGaZn2) 2.88 -2.88 -2.65 -2.58 -2.93 0.77", "O 101 (In2Zn) 3.02 -2.85 3.12 2.85 3.38 0.82", "O 109 (In2Zn2) 3.16 -1.48 -1.22 -1.13 -1.27 0.33", "O 132 (InGaZn) 3.33 4.86 4.56 4.22 4.77 0.71", "Zn 59 (4 O) 3.34 18.8 20.7 21.2 21.2 0.61", "O 144 (InZn3) 3.41 -1.81 -2.39 -2.30 -2.51 0.27", "O 78 (InZn2) 3.46 4.71 -4.98 -4.73 -5.14 0.96", "O 97 (InGaZn2) 3.47 -2.46 -2.39 -2.21 -2.49 0.59", "O 142 (InGa2) 3.48 4.79 4.36 4.05 4.54 0.79", "Zn 50 (6 O) 3.48 -16.9 -20.2 -20.5 -20.6 0.93", "In 6 (5 O) 3.65 242 221 218 235 0.51", "O 114 (InGaZn) 3.80 6.22 6.03 5.67 6.20 0.38", "Ga 13 (4 O) 3.93 18.0 18.1 18.0 18.7 0.29"]}, "run_times": ["r²SCAN ground state, with core levels and field gradients, in VASP, 2 runs (153 to 154 atoms): 477 to 565 s each on 16 vCPUs (AMD EPYC, Intel Xeon).", "LAK ground state, with core levels and field gradients, in VASP (153 atoms): 477 s on 16 vCPUs (Intel Xeon).", "HSE06 ground state, with core levels and field gradients, in VASP (153 atoms): 2,534 s on 16 vCPUs (Intel Xeon)."]}